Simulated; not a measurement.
{"series": "H that leaves one passivated site, to end in a back bond (at H108, a dangling bond on Si, backed by three Si) in a stack of Al₂O₃ on Si(001), by the charge", "what_changes": "the charge", "about": "These values are gathered from the members' own records, and the series may have further members that aren't given here. A pair of members is compared in the methods that have both. The methods disagree on it if two put it in opposite orders, each by more than any stated margin, and it's otherwise too close to tell if one is within that margin. Signs are counted likewise. A percentage is null where the mean size is within the margin. Agreement between methods doesn't show that they're right.", "quantities": [{"quantity": "the top's height over the separated reactants, with the site neutral, any molecule in the gas and any carrier at the band edge of Si, in eV", "methods_and_checks": [{"for": ["−1"], "about": "Plane-wave PAW DFT, with waves that fade out about a cutoff of 510 eV and end at 561, the one k-point (¼, ¼, ¼) and 0.01 eV of Gaussian smearing. A learned potential proposed each route, and r²SCAN and HSE06 each relaxed its ends and its elastic band, unless a member's note says otherwise. The other hybrids are single points on HSE06's path, and the other functionals on r²SCAN's. Each member has its own lowest route, so the partner atoms can differ, as well as what the series changes. A route has a start and an end. Each is this route's own local minimum, with the reactants or the products side by side, and their lowest form can lie well under it. Against 10 measured activation energies of H₂'s reaction with dangling bonds and of the H's loss, with zero-point terms, HSE06 was 0.35 eV off on average (16% of their size). That missed our marks, but beat predicting no change between like cases. The others' mean misses were: HISS 0.36 eV (17%), r²SCAN 0.39 eV (18%). At the Si and Ge of a channel, its barriers counted from H₂ in the gas were on average 0.33 eV too low (21%), and its energies to free an H atom 0.48 eV too high (18%). Some of the measured barriers count from H₂ dissolved in the oxide, which could move that first error by 0.1 eV (6%) either way. Those are all in Si, SiGe, SiC or SiO₂, and no other material's, passivant's or step's energy was checked. For Al₂O₃ on Si(001), the HSE06 barrier for holes from Si into amorphous Al₂O₃, as a mean over its interfaces, is 0.44 eV (14%) under the median of 4 laboratories' measurements, which span 0.8 eV. For Al₂O₃ on Si(001), the HSE06 barrier for electrons from the valence edge of Si into amorphous Al₂O₃, as a mean over its interfaces, is 0.74 eV (22%) under the median of 2 laboratories' measurements. On Al₂O₃ on Si(001): The disorder of so small a cell leaves a built-in field of about 0.7 V/nm in the film, in HSE06, which shifts its levels with depth."}, {"for": ["no added charge"], "about": "Plane-wave PAW DFT, with waves that fade out about a cutoff of 510 eV and end at 561, the one k-point (¼, ¼, ¼) and 0.01 eV of Gaussian smearing. A learned potential proposed each route, and r²SCAN and HSE06 each relaxed its ends and its elastic band, unless a member's note says otherwise. The other hybrids are single points on HSE06's path, and the other functionals on r²SCAN's. Each member has its own lowest route, so the partner atoms can differ, as well as what the series changes. A route has a start and an end. Each is this route's own local minimum, with the reactants or the products side by side, and their lowest form can lie well under it. Against 10 measured activation energies of H₂'s reaction with dangling bonds and of the H's loss, with zero-point terms, HSE06 was 0.35 eV off on average (16% of their size). That missed our marks, but beat predicting no change between like cases. The others' mean misses were: HISS 0.36 eV (17%), r²SCAN 0.39 eV (18%). At the Si and Ge of a channel, its barriers counted from H₂ in the gas were on average 0.33 eV too low (21%), and its energies to free an H atom 0.48 eV too high (18%). Some of the measured barriers count from H₂ dissolved in the oxide, which could move that first error by 0.1 eV (6%) either way. Those are all in Si, SiGe, SiC or SiO₂, and no other material's, passivant's or step's energy was checked. On Al₂O₃ on Si(001): The disorder of so small a cell leaves a built-in field of about 0.7 V/nm in the film, in HSE06, which shifts its levels with depth."}], "members": [{"member": "−1", "note": "It breaks Si97–Si98. It forms Si97–Al127 and Si98–H256. In HSE06 the path passes a well of at least 0.21 eV, so it is more than one step, and only one of its tops was climbed. In r²SCAN the path passes a well of at least 0.30 eV, so it is more than one step, and only one of its tops was climbed.", "HSE06": 1.97, "HISS": 2.13, "r²SCAN": 1.89}, {"member": "no added charge", "note": "It breaks Si97–Si98. It forms Si97–Al127 and Si98–H256.", "HSE06": 1.78, "HISS": 1.95, "r²SCAN": 1.66, "RPBE": 1.58}], "agreement": {"margin": 0.05, "all methods": {"on_each_member's_sign": {"agree": 2, "disagree": 0}, "on_each_pair's_order": {"agree": 1, "disagree": 0}}, "HISS against HSE06": {"on_each_member's_sign": {"agree": 2, "disagree": 0}, "on_each_pair's_order": {"agree": 1, "disagree": 0}, "mean_difference": 0.165, "mean_absolute_difference_as_percent_of_the_mean_size": 8.8, "mean_absolute_difference_in_changes_between_members_as_percent_of_their_mean_size": 5.3}, "r²SCAN against HSE06": {"on_each_member's_sign": {"agree": 2, "disagree": 0}, "on_each_pair's_order": {"agree": 1, "disagree": 0}, "mean_difference": -0.1, "mean_absolute_difference_as_percent_of_the_mean_size": 5.3, "mean_absolute_difference_in_changes_between_members_as_percent_of_their_mean_size": 21.1}}}]}